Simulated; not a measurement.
{"formula": "Ta3Nb8", "space_group": "C2/m", "property": "relaxed structure and formation energy", "method": {"name": "r²SCAN", "program": "dft", "known_error": "On alloys and other crystals with few anions or none in our tests, it missed measured formation enthalpies by 0.05 eV per atom and volumes by 1.5% on average. Its competing phases and elements may have used one too. Put on one zero, their energies agreed within 0.13 meV per atom in nine of ten, but about one magnetic run in fifty ended in another state."}, "notes": ["A learned potential took the relaxation's first steps, and DFT finished it. No distortion of lower symmetry was looked for, except any that an order of spins or orbitals brings, so the crystal may be unstable against one.", "The values with spin–orbit coupling rest on a further run, with no atom moved. All the others leave it out.", "The hull is built from a list of measured and predicted phases of these elements, in the same method. Most of those were relaxed by a learned potential and then loosely by DFT, which in a few left the potential's cell as it was.", "In our tests the cohesive energies of 22 transition metals missed by 0.4 eV per atom on average, and a compound carries its elements' errors in proportion.", "The states at the Fermi level are averaged over about 0.1 eV.", "A label such as Ta1 counts that element's sites, in the structure's order.", "The formation energy is relative to bcc Ta and bcc Nb.", "Our list of phases has no other structure of this formula, so none was compared."], "values": {"formation_energy_eV_per_atom": -0.001, "energy_above_hull_meV_per_atom": 3, "cohesive_energy_eV_per_atom": 6.85, "band_gap_eV": 0.0, "states_at_fermi_level_per_eV_per_atom": 1.35, "unenhanced_sommerfeld_coefficient_mJ_per_K2_per_mol_of_atoms": 3.18, "density_g_per_cm3": 10.77, "volume_Å3_per_atom": 18.02, "magnetic_order": "none", "formation_energy_with_spin_orbit_eV_per_atom": -0.003, "band_gap_with_spin_orbit_eV": 0.0, "states_at_fermi_level_with_spin_orbit_per_eV_per_atom": 1.36, "dimensions_of_bonding": 3, "is_polar": false, "nearest_neighbours_Å": {"Nb–Nb": 2.8, "Ta–Nb": 2.83}, "neighbours": {"Ta1": "12 Nb (8 at 2.87 and 4 at 3.29 Å) and 2 Ta at 3.27 Å", "Ta2": "11 Nb (8 at 2.83 to 2.90 and 3 at 3.29 to 3.31 Å) and 3 Ta (1 at 3.27 and 2 at 3.29 Å)", "Nb1": "10 Nb (4 at 2.80 to 2.86 and 6 at 3.30 to 3.32 Å) and 4 Ta (1 at 2.83, 1 at 2.87 and 2 at 2.89 Å)", "Nb2": "10 Nb (6 at 2.80 to 2.88 and 4 at 3.31 to 3.33 Å) and 4 Ta (2 at 2.87 and 2 at 3.29 Å)", "Nb3": "9 Nb (3 at 2.82 to 2.84 and 6 at 3.28 to 3.32 Å) and 5 Ta (2 at 2.86 and 3 at 2.87 Å)", "Nb4": "10 Nb (7 at 2.83 to 2.88 and 3 at 3.30 to 3.33 Å) and 4 Ta (1 at 2.90, 2 at 3.29 and 1 at 3.31 Å)"}, "lowest_mixture_of_other_formulas": [{"formula": "Ta3Nb13", "space_group": "Amm2", "share_of_atoms": 0.599, "formation_energy_eV_per_atom": -0.003, "structure_is_from": "Alexandria"}, {"formula": "Ta2Nb3", "space_group": "C2/m", "share_of_atoms": 0.401, "formation_energy_eV_per_atom": -0.005, "structure_is_by_analogy": true}], "energy_above_that_mixture_meV_per_atom": 3}, "structure": {"cell": {"a": 13.578, "b": 4.698, "c": 7.162, "beta": 119.78}, "sites": [["Ta", "2a", 0, 0, 0], ["Ta", "4i", 0.27, 0, 0.3616], ["Nb", "4i", 0.0911, 0, 0.4571], ["Nb", "4i", 0.1821, 0, 0.9047], ["Nb", "4i", 0.3643, 0, 0.8204], ["Nb", "4i", 0.4566, 0, 0.2738]], "relaxed_in": "r²SCAN", "before_relaxation": {"source": "a guess, made by putting other elements into another crystal's structure, and relaxing or resizing it with learned potentials", "space_group": "C2/m", "cell": {"a": 13.633, "b": 4.705, "c": 7.202, "beta": 119.69}, "sites": [["Ta", "2a", 0, 0, 0], ["Ta", "4i", 0.2711, 0, 0.3644], ["Nb", "4i", 0.0906, 0, 0.4533], ["Nb", "4i", 0.1821, 0, 0.9061], ["Nb", "4i", 0.3639, 0, 0.8194], ["Nb", "4i", 0.4559, 0, 0.2728]]}}, "notes_on_the_results": {"notes": ["The relaxed crystal is itself among the listed phases, one built by analogy with a form of TiTa₂Nb₈.", "No lower state came from starting with parallel or opposed spins."]}, "run_times": {"relaxation_and_ground_state": ["The learned potential PET-MAD, first guess at the structure, which DFT may not use (11 atoms): 13 s on 4 vCPUs (AMD EPYC).", "r²SCAN single point, 2 runs (11 atoms): 20 s (50 k-points, spin-polarised) and 20 s (200 k-points, light settings) on 4 vCPUs (AMD EPYC).", "r²SCAN single point, 22 runs (11 atoms): from 10 s (200 k-points, spin-polarised, light settings) to 19 s (525 k-points) on 16 vCPUs, summing to 4.9 min.", "r²SCAN relaxation, 2 runs (11 atoms, 5 steps): 13 s (200 k-points) and 25 s (525 k-points) on 16 vCPUs (AMD EPYC).", "r²SCAN single point with band energies (11 atoms, 240 k-points, bands at 296 k-points): 18 s on 16 vCPUs (AMD EPYC).", "r²SCAN single point with density of states (11 atoms, 108 k-points, 864-point k-mesh for the density of states): 9 s on 16 vCPUs (AMD EPYC).", "r²SCAN+SOC single point with density of states (11 atoms, 108 k-points, 864-point k-mesh for the density of states): 42 s on 16 vCPUs (AMD EPYC).", "Together these used 1.8 vCPU-hours."]}}